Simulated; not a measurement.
{"formula": "SrMnF4", "space_group": "Cmc2_1", "property": "altermagnetism and spin splitting", "method": {"name": "r²SCAN+U (U = 1.7 eV on Mn)", "program": "dft", "known_error": "Its classing of a given order agreed with a second analysis for all 137 antiferromagnets in our tests, so it is as sure as the calculated order and structure."}, "notes": ["The remaining notes are on the crystal's structure and ground state.", "In our tests on five chlorides and bromides, the gap in r²SCAN with a U was up to 1.5 eV too narrow. We have tested no fluoride, whose gap may be several eV too narrow.", "r²SCAN+U can choose the wrong magnetic order, or give one to a crystal that really has none."], "caution": "The crystal's structure or ground state is in some doubt; see the notes after the results.", "structure": {"cell": {"a": 4.103, "b": 15.217, "c": 5.642}, "sites": [["Sr", "4a", 0, 0.1703, 0], ["Mn", "4a", 0, 0.4166, 0.054], ["F", "4a", 0, 0.0932, 0.5908], ["F", "4a", 0, 0.296, 0.2643], ["F", "4a", 0, 0.3269, 0.7721], ["F", "4a", 0, 0.4568, 0.4256]], "relaxed_in": "r²SCAN+U (U = 1.7 eV on Mn)", "starting_structure": "a guess, made by putting other elements into a known structure and scaling its cell"}, "values": {"is_altermagnet": false, "largest_spin_moment_within_a_sphere_μB": 4.19, "best_other_order_less_best_altermagnet_meV_per_magnetic_atom": -11}, "ground_state": {"method": "r²SCAN+U", "program": "dft", "energy_above_hull_meV_per_atom": 39, "magnetic_order": "antiferromagnetic"}, "notes_on_the_results": {"notes": ["In the calculated order, spins are opposed in all of the Mn–Mn pairs at 3.80 Å and in all at 4.10 Å. The real crystal's pattern can be another.", "It isn't an altermagnet, since a translation takes one spin's atoms to the other's, which makes the two spins' bands the same at every k-point. Of the orders that were searched, the best altermagnet lies 11 meV per Mn higher. That compares the best order of each sort on the structure and k-points of the search's rougher runs, and so leaves out what each gains by relaxing.", "The remaining notes are on the crystal's structure and ground state.", "Another structure of this formula, one from Alexandria in space group I4_1/a, lies 9 meV per atom below the crystal."]}}